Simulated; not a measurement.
{"reaction": "GeF3(OH) → GeF3 + OH", "what": "Loss of OH from trifluoro(hydroxy)germane as a radical, in the gas", "ligands": {"OH": "hydroxo"}, "about": "Each species is calculated as one uncharged molecule in vacuum, in its lowest form found, whatever its form in a real solid, liquid or vapour. Molecules are chosen to fill series, and some have never been made.", "series": ["Loss of OH from MF3(OH) as a radical, in the gas", "Loss of X from GeF3X as a radical, in the gas", "Loss of OH from Ge(OH)Z3 as a radical, in the gas", "Loss of OH from Ge(OH)ₙF₄₋ₙ as a radical, in the gas"], "method": {"program": "The DFT code, in Gaussian basis sets, with all electrons and scalar relativity (X2C).", "structures": "Shapes, conformers and spins were searched with the learned potential OrbMol-v2. The lowest few of each spin were then relaxed in PBE0-D3(BJ), which also gave the harmonic vibrations. That used x2c-TZVPPall on C and H, and the energies' basis on other atoms.", "energies": "Single points on those structures, each with a search for lower electronic states, in x2c-TZVPPall (quadruple zeta from K on) with added diffuse functions, and with no counterpoise correction. Open shells are unrestricted, and so is a singlet where that lowers it. Each species has the spin that is lowest in ωB97M-V, which is the main method. ωB97M(2) is a double hybrid.", "CCSD(T)": "On restricted Hartree–Fock orbitals, in x2c-TZVPPall, plus MP2's change on going to x2c-QZVPPall with added diffuse functions. Hf to Hg instead have cc-pwCVTZ-PP and cc-pwCVQZ-PP, with core potentials. The valence is correlated, with any shells just under it, and the rest is frozen. It isn't extrapolated to a complete basis.", "thermal_terms": "An ideal gas at 1 bar, of rigid rotors with PBE0-D3(BJ)'s unscaled harmonic vibrations. The entropy of modes under about 100 cm⁻¹ is damped by Grimme's formula. Only one conformer counts, so entropies and free energies of floppy molecules are rough. All the methods share these terms, and the spin–orbit shift.", "charges_and_bond_orders": "Intrinsic charges and spin populations come from the DFT code's own form of intrinsic atomic orbitals, and bond orders are Wiberg–Mayer indices in similar orbitals.", "spin_orbit_coupling": "Only degenerate radicals' first-order lowering is counted, from their PBE0 orbitals, or for a free atom from the DFT code's built-in PBE atom."}, "check_against_measurements": "This reaction counts as unchecked, as the check had too few cases like it. On 36 measured main-group bond enthalpies (nearly all to H, halogens or alkyls, and none of them to Ga or In), ωB97M-V is off by a mean of 10 kJ/mol (3.1%), and passes the marks that were set beforehand.", "check_of_the_search": "Of 139 random reactions that were searched again, with 2.5 times the effort and other random starts, 0 of 263 species and 2 of 32 saddles came out over 4 kJ/mol lower. The largest fall in a barrier was 41 kJ/mol (13%). The reaction enthalpies moved by a mean of 0.1 kJ/mol (0.04%). That leaves out 1 whose repeat hadn't ended.", "products_less_reactants": {"enthalpy_at_298_K_kJ_per_mol": {"ωB97M-V": 424.9, "PBE0-D3(BJ)": 416.6, "r²SCAN-D4": 413.9, "ωB97M(2)": 436.9, "CCSD(T)": 444.9}, "agreement": "The 5 values agree on its sign. They span 31 kJ/mol, or 7% of ωB97M-V's.", "its_parts_kJ_per_mol": {"ωB97M-V electronic energy": 436.8, "spin–orbit shift": -0.8, "PBE0-D3(BJ) zero-point energy": -15.6, "heating to 298 K": 4.5}, "PBE0-D3(BJ)_entropy_at_298_K_J_per_mol_K": 146, "ωB97M-V_Gibbs_energy_at_1_bar_kJ_per_mol": {"298 K": 381, "500 K": 351, "700 K": 321}, "D3(BJ)_dispersion's_part_of_PBE0's_value_kJ_per_mol": 2.9}, "the_broken_bond_in_PBE0-D3(BJ)": {"ligand": "OH", "distances_Å": {"Ge–O": 1.723}, "bond_order": 0.87, "relaxed_force_constant_N_per_m": 477, "ligand's_intrinsic_charge_e": -0.38, "ligand's_Bader_charge_e": -0.58, "electronic_energy_to_part_the_unrelaxed_fragments_kJ_per_mol": 430, "their_relaxation_afterwards_kJ_per_mol": {"the rest": -3, "the ligand": 0}}, "ceilings_on_the_rate": {"method": "A rough ceiling, as no path was searched: the equilibrium constant, times the rate at which the two products would rejoin if every collision of hard spheres 5 Å across did so, and at most kT/h. A barrier to rejoining, a change of spin or the need to line up makes the real rate lower, perhaps by powers of ten. It's the forward rate alone, in the high-pressure limit, so a small molecule at a reactor's pressure can be far slower, and a surface far faster. The rates aren't checked against measurements, and an error of 10 kJ/mol changes one 8-fold at 300 °C. The methods share their entropies, whose error can be tenfold too, and isn't in the spread.", "200 °C": {"log10_of_the_rate_per_s": {"ωB97M-V": -29.2, "PBE0-D3(BJ)": -28.3, "r²SCAN-D4": -28.0, "ωB97M(2)": -30.5, "CCSD(T)": -31.4}, "spread_across_methods_in_powers_of_ten": 3.4, "in_ωB97M-V": {"set_by": "the products' parting", "ΔH_kJ_per_mol": 425, "log10_of_the_prefactor_of_exp(−ΔH/RT)_per_s": 17.7}}, "300 °C": {"log10_of_the_rate_per_s": {"ωB97M-V": -21.0, "PBE0-D3(BJ)": -20.3, "r²SCAN-D4": -20.0, "ωB97M(2)": -22.1, "CCSD(T)": -22.9}, "spread_across_methods_in_powers_of_ten": 2.8, "in_ωB97M-V": {"set_by": "the products' parting", "ΔH_kJ_per_mol": 424, "log10_of_the_prefactor_of_exp(−ΔH/RT)_per_s": 17.6}}, "400 °C": {"log10_of_the_rate_per_s": {"ωB97M-V": -15.3, "PBE0-D3(BJ)": -14.7, "r²SCAN-D4": -14.4, "ωB97M(2)": -16.2, "CCSD(T)": -16.9}, "spread_across_methods_in_powers_of_ten": 2.4, "in_ωB97M-V": {"set_by": "the products' parting", "ΔH_kJ_per_mol": 424, "log10_of_the_prefactor_of_exp(−ΔH/RT)_per_s": 17.6}}}, "species": [{"species": "GeF3(OH)", "name": "trifluoro(hydroxy)germane", "formula": "HF3GeO", "spin": "singlet", "starts_relaxed": {"by the learned potential": 24, "by DFT, until clearly higher": 4}, "in_PBE0-D3(BJ)": {"bonds_to_the_centre": [{"ligand": "F", "count": 3, "distances_Å": {"Ge–F": 1.698}, "bond_order": 0.69, "relaxed_force_constant_N_per_m": 490, "ligand's_intrinsic_charge_e": -0.53}, {"ligand": "OH", "count": 1, "distances_Å": {"Ge–O": 1.723}, "bond_order": 0.87, "relaxed_force_constant_N_per_m": 477, "ligand's_intrinsic_charge_e": -0.38}], "angles_degrees": {"F–Ge–F": [106, 108, 109], "F–Ge–O": [108, 113]}, "centre's_charge_e": {"intrinsic": 1.95, "Bader": 2.67}, "dipole_moment_D": 2.23, "highest_filled_level_eV": -10.77, "orbital_gap_eV": 9.09, "zero_point_energy_kJ_per_mol": 54.9, "entropy_at_298_K_J_per_mol_K": 338, "strongest_harmonic_infrared_bands_[cm⁻¹,km/mol]": [[765, 118], [781, 99], [796, 139], [946, 82], [3892, 122]], "atoms_Å": "Ge 0.000 0.000 0.000; F -0.907 -1.305 0.599; F -0.853 0.710 -1.273; F 0.105 1.127 1.265; O 1.542 -0.482 -0.600; H 2.089 -0.929 0.050"}}, {"species": "GeF3", "name": "germanium trifluoride", "formula": "F3Ge", "spin": "doublet", "⟨S²⟩_in_ωB97M-V": 0.753, "starts_relaxed": {"by the learned potential": 16, "by DFT, until clearly higher": 3}, "in_PBE0-D3(BJ)": {"bonds_to_the_centre": [{"ligand": "F", "count": 3, "distances_Å": {"Ge–F": 1.717}, "bond_order": 0.75, "relaxed_force_constant_N_per_m": 444, "ligand's_intrinsic_charge_e": -0.51}], "angles_degrees": {"F–Ge–F": [107]}, "centre's_charge_e": {"intrinsic": 1.53, "Bader": 2.05}, "centre's_intrinsic_spin_population": 0.71, "dipole_moment_D": 2.11, "highest_filled_level_eV": -8.82, "orbital_gap_eV": 3.75, "zero_point_energy_kJ_per_mol": 16.8, "entropy_at_298_K_J_per_mol_K": 300, "strongest_harmonic_infrared_bands_[cm⁻¹,km/mol]": [[208, 19], [261, 34], [690, 32], [719, 237]], "atoms_Å": "Ge 0.000 0.000 0.000; F -0.896 -1.464 -0.061; F -1.144 1.279 -0.061; F 0.727 0.066 1.554"}}, {"species": "OH", "name": "hydroxyl radical", "formula": "HO", "smiles": "[OH]", "spin": "doublet", "⟨S²⟩_in_ωB97M-V": 0.753}], "run_times": ["search over shapes, conformers and spins, with the learned potential OrbMol-v2, 3 runs (2 to 6 atoms): 14 to 27 s each on 4 vCPUs (AMD EPYC, Intel Xeon).", "PBE0-D3(BJ) relaxations and vibrations, in the DFT code, 3 runs (2 to 6 atoms): 5 to 265 s each on 4 vCPUs (AMD EPYC).", "single points in four functionals, with PBE0's charges and bond orders, in the DFT code, 3 runs (2 to 6 atoms): 8 to 56 s each on 4 vCPUs (AMD EPYC).", "CCSD(T) in a triple-zeta basis, and MP2 in a quadruple-zeta one, in the DFT code, 2 runs (4 to 6 atoms): 30 to 35 s each on 8 vCPUs (AMD EPYC).", "CCSD(T) in a triple-zeta basis, and MP2 in a quadruple-zeta one, in the DFT code (2 atoms): 3 s on 4 vCPUs (AMD EPYC).", "PBE0-D3(BJ) single points of the two unrelaxed fragments, in the DFT code (4 atoms): 8 s on 4 vCPUs (AMD EPYC)."]}